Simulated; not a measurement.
{"formula": "K8H3Br4Cl", "space_group": "R-3m", "property": "Bader charges", "method": {"name": "r²SCAN+rVV10, with Bader's analysis of the density", "program": "our DFT code", "known_error": "In our tests on over 100 crystals, our DFT code's and VASP's mean charges of an element differed by 0.01 e in the median, and by about 0.3 e at most, in perchlorates, where our DFT code's match a calculation with all the electrons."}, "notes": ["A Bader charge is not an oxidation state: in a salt it's usually smaller, and in an alloy it also counts how the atoms share the space.", "Our own script averages the atoms' charges, and gives any maximum of the density on a bond between two like atoms of a non-metal or metalloid to those atoms.", "The remaining notes are on the crystal's structure and ground state.", "The gap in r²SCAN+rVV10 is typically 20 to 30% too narrow, by our tests."], "structure": {"cell": {"a": 8.778, "c": 21.666}, "sites": [["K", "6c", 0, 0, 0.2401], ["K", "18h", 0.1621, 0.8379, 0.092], ["H", "9d", 0.5, 0, 0.5], ["Br", "3a", 0, 0, 0], ["Br", "9e", 0.5, 0, 0], ["Cl", "3b", 0, 0, 0.5]], "relaxed_in": "r²SCAN+rVV10", "starting_structure": "a calculated one from the Alexandria database"}, "values": {"mean_charges_e": {"K": 0.82, "H": -0.79, "Br": -0.83, "Cl": -0.85}, "mean_basin_volumes_Å3": {"K": 23.1, "H": 25.7, "Br": 45.5, "Cl": 38.0}}, "ground_state": {"method": "r²SCAN+rVV10", "program": "our DFT code", "energy_above_hull_meV_per_atom": 28, "magnetic_order": "none"}, "run_times": {"this_property": ["Our DFT code, r²SCAN+rVV10 single point with Bader charges (16 atoms, 108 k-points): 15 s on 16 vCPUs (Intel Xeon)."]}}